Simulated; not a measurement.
{"formula": "AgAl3As2Te2", "space_group": "P-4m2", "property": "effective masses", "method": {"name": "r²SCAN+rVV10 without spin–orbit coupling or phonons, as the bare bands' conductivity masses, averaged over each edge's carriers at 300 K", "program": "The DFT code and BoltzTraP2 26.3.1", "known_error": "In our tests against HSE06 with spin–orbit coupling, r²SCAN's mean masses were 8% off for the electrons of 12 semiconductors and 13% off for the holes of nine, which were mostly too light."}, "notes": ["A carrier's mass is the harmonic mean over directions.", "The distance to the next band is the least at one k-point, among the states within 0.1 eV of the edge.", "Spin–orbit coupling on its heavy atoms can change the masses markedly.", "Values are capped at 50 mₑ. A heavier mass is only rough, and the interpolation's noise can make it far too light.", "The remaining notes are on the crystal's structure and ground state.", "r²SCAN+rVV10 puts Cu's and Ag's filled d levels too high, so such a compound's gap is typically 0.6 to 1.1 eV too narrow, and can close."], "caution": "Some of these results are doubtful; see the notes after them.", "structure": {"cell": {"a": 4.123, "c": 12.369}, "sites": [["Ag", "1a", 0, 0, 0], ["Al", "1d", 0, 0, 0.5], ["Al", "2f", 0.5, 0.5, 0.2775], ["As", "2g", 0, 0.5, 0.3886], ["Te", "2g", 0, 0.5, 0.8522]], "relaxed_in": "r²SCAN+rVV10", "starting_structure": "a calculated one, made by putting other elements into a structure from the Materials Project or the Crystallography Open Database and relaxing it with the learned potential PET-OMat"}, "values": {"electron_mass_mₑ": 0.42, "electron_masses_by_direction_mₑ": {"in the ab plane": 0.28, "along c": 11}, "electron_density_of_states_mass_mₑ": 0.71, "effective_density_of_conduction_states_at_300_K_per_cm3": 1.5e+19, "conduction_bottom_at": "Z", "distance_to_the_next_conduction_band_eV": 0.19, "hole_mass_mₑ": 0.71, "hole_masses_by_direction_mₑ": {"in the ab plane": 0.48, "along c": "over 50"}, "hole_density_of_states_mass_mₑ": 4.1, "effective_density_of_valence_states_at_300_K_per_cm3": 2.1e+20, "valence_top_at": "X", "distance_to_the_next_valence_band_eV": 0.0}, "ground_state": {"method": "r²SCAN+rVV10", "program": "dft", "energy_above_hull_meV_per_atom": 32, "magnetic_order": "none"}, "notes_on_the_results": {"notes": ["Holes, whose edge lies at X: 0.48 mₑ in the ab plane and 54 along c, with a harmonic mean of 0.71. Their density-of-states mass, with all bands and valleys, is 4.14 mₑ. At the edge's own wavevector, the next band lies 1.43 eV lower. Among the states within 0.1 eV of the edge, that vertical distance falls to zero.", "With spin–orbit coupling the valence top is at Γ, so the holes' masses may differ from these."]}, "run_times": {"this_property": ["r²SCAN+rVV10 single point with band energies, 2 runs (8 atoms, 50 k-points): 7 s (bands at 1 k-point) and 11 s (bands at 40 k-points) on 4 vCPUs (AMD EPYC).", "r²SCAN+rVV10 single point with band energies, 5 runs (8 atoms, 50 k-points): from 10 s (bands at 151 k-points) to 21 s (bands at 320 k-points) on 16 vCPUs (AMD EPYC), summing to 72 s.", "BoltzTraP2, band interpolation and Boltzmann transport (8 atoms, 4 bands, 658 irreducible k-points): 13 s on 4 vCPUs (Intel Xeon).", "Together these used 21 vCPU-minutes."]}}